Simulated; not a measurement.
{"formula": "SrZnV2O7", "space_group": "P2_1/c", "property": "Bader charges", "method": {"name": "r²SCAN, with Bader's analysis of the density", "program": "our DFT code", "known_error": "In our tests on over 100 crystals, our DFT code's and VASP's mean charges of an element differed by 0.01 e in the median, and by about 0.3 e at most, in perchlorates, where our DFT code's match a calculation with all the electrons."}, "notes": ["Sites are numbered by element in the order of the structure's list, and are given only where an element's atoms differ by 0.05 e or more.", "A Bader charge is not an oxidation state: in a salt it's usually smaller, and in an alloy it also counts how the atoms share the space.", "Our own script averages the atoms' charges, and gives any maximum of the density on a bond between two like atoms of a non-metal or metalloid to those atoms.", "The remaining notes are on the crystal's structure and ground state.", "In our tests on thirteen oxides of pentavalent V, the gap in r²SCAN was from 13% narrower than the measured one to 30% wider, and more often wider."], "values": {"mean_charges_e": {"Sr": 1.69, "Zn": 1.43, "V": 2.27, "O": -1.09}, "charges_of_unlike_sites_e": {"O1": -1.16, "O2": -1.07, "O3": -1.08, "O4": -1.06, "O5": -1.13, "O6": -1.02, "O7": -1.11}, "mean_basin_volumes_Å3": {"Sr": 16.3, "Zn": 9.9, "V": 7.5, "O": 15.2}}, "structure": {"cell": {"a": 7.443, "b": 6.67, "c": 13.38, "beta": 117.52}, "sites": [["Sr", "4e", 0.2281, 0.1494, 0.4766], ["Zn", "4e", 0.2093, 0.1088, 0.7329], ["V", "4e", 0.2177, 0.6553, 0.4614], ["V", "4e", 0.3059, 0.5895, 0.7204], ["O", "4e", 0.0168, 0.6789, 0.9202], ["O", "4e", 0.1696, 0.6978, 0.1938], ["O", "4e", 0.2004, 0.0278, 0.8703], ["O", "4e", 0.2283, 0.0872, 0.2819], ["O", "4e", 0.2541, 0.5068, 0.5805], ["O", "4e", 0.4146, 0.698, 0.9927], ["O", "4e", 0.4416, 0.132, 0.6999]], "relaxed_in": "r²SCAN", "starting_structure": "a calculated one from the Materials Project"}, "ground_state": {"method": "r²SCAN", "program": "our DFT code", "energy_above_hull_meV_per_atom": 0, "magnetic_order": "none"}, "run_times": {"this_property": ["Our DFT code, r²SCAN single point with Bader charges (44 atoms, 72 k-points): 38 s on 16 vCPUs (AMD EPYC)."]}}